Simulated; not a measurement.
{"formula": "La6Sb2PTe3", "space_group": "C2/m", "property": "orbital make-up of the electronic states", "method": {"name": "r²SCAN+rVV10, with Löwdin's projections of the states", "program": "our DFT code", "known_error": "In our tests on 61 crystals, our DFT code and VASP agreed within 0.05 eV on a centre and 1 point on a share nine times in ten, but another choice of orbitals often changes a share by 10 to 60% of itself, and typically moves a centre by 0.1 eV, or by 0.3 for an early metal's d and 0.7 for a metal's p."}, "notes": ["Our DFT code projects the states on free atoms' orbitals, made orthogonal by Löwdin's method, and our own script averages over energy, so counts and shares are approximate.", "A shell's centre is the mean energy of the middle 80% of its filled states, over all its element's atoms, and its marks are the means around their 10% and 90% points. Its count includes its share of the bonds, so a formally empty shell has one too.", "Energies are from the Fermi level, and states are counted down to −12 eV, or −17 for La 5d, Sb 5s, Sb 5p, P 3p, Te 5s and Te 5p. A shell may have gaps between its marks, so its centre is a mean and needn't be a level. Weight in a distant band can pull a mark far out, and the centre too.", "Densities of states are of both spins, and are converged to about 5%, except beside narrow peaks and in dips. Those at the Fermi level are averaged over about 0.1 eV, so beside a steep edge they take in its tail.", "The rest of the states lies in shells that aren't named, such as most elements' outer s, or in no orbital, as between the atoms. Most metals' empty p shells aren't projected on, so their neighbours' counts and shares take in part of that weight.", "The d shell of La is wide enough to take in part of the neighbours' states, so its weight in the filled states and at the Fermi level can be too high.", "The f shell of La is empty in the free atom, so its count is mixed in from other states, and its weight in the filled states and at the Fermi level depends much on the projection.", "These states are calculated without spin–orbit coupling, which would split Sb 5p and Te 5p."], "values": {"filled_shells": {"La 5d": {"electrons_per_atom": 2.1, "centre_eV": null, "lower_mark_eV": null, "upper_mark_eV": -0.4}, "La 4f": {"electrons_per_atom": 0.2, "centre_eV": -2.13, "lower_mark_eV": -4.8, "upper_mark_eV": -0.2}, "Sb 5s": {"electrons_per_atom": 1.5, "centre_eV": -9.22, "lower_mark_eV": -9.4, "upper_mark_eV": -9.0}, "Sb 5p": {"electrons_per_atom": 3.7, "centre_eV": -2.35, "lower_mark_eV": -3.4, "upper_mark_eV": -1.9}, "P 3p": {"electrons_per_atom": 3.8, "centre_eV": -2.69, "lower_mark_eV": -3.4, "upper_mark_eV": -2.3}, "Te 5s": {"electrons_per_atom": 1.6, "centre_eV": -11.93, "lower_mark_eV": -12.1, "upper_mark_eV": -11.7}, "Te 5p": {"electrons_per_atom": 4.4, "centre_eV": -3.67, "lower_mark_eV": -4.4, "upper_mark_eV": -2.5}}, "states_at_the_fermi_level_per_eV_per_atom": 0.41, "mean_states_per_eV_per_atom_in_ranges_from_the_fermi_level": {"−1.5 to 0 eV": 0.17, "−0.3 to 0 eV": 0.42, "0 to 0.3 eV": 0.37, "0 to 1.5 eV": 1.06}, "shares_at_the_fermi_level_percent": {"La 5d": 76, "La 4f": 11, "Te 5p": 4, "Sb 5p": 3, "P 3p": 1, "the rest": 4}, "states_at_the_fermi_level_per_eV_per_atom_of_its_element": {"La 5d": 0.63, "La 4f": 0.093, "Sb 5s": 0.003, "Sb 5p": 0.075, "P 3p": 0.037, "Te 5s": 0.002, "Te 5p": 0.064}}, "structure": {"cell": {"a": 19.837, "b": 4.515, "c": 9.131, "beta": 103.81}, "sites": [["La", "4i", 0.1546, 0, 0.0813], ["La", "4i", 0.1675, 0, 0.5792], ["La", "4i", 0.5, 0, 0.2229], ["Sb", "4i", 0.3341, 0, 0.6672], ["P", "2a", 0, 0, 0], ["Te", "2c", 0, 0, 0.5], ["Te", "4i", 0.3297, 0, 0.1644]], "relaxed_in": "r²SCAN+rVV10", "starting_structure": "a calculated one from the Alexandria database"}, "ground_state": {"method": "r²SCAN+rVV10", "program": "our DFT code", "energy_above_hull_meV_per_atom": 12, "magnetic_order": "none"}, "notes_on_the_results": {"notes": ["Part of La 5d lies far down, among the s bands, which pull its lower mark down to −7.9 eV, and can pull its centre too, which comes out at −2.86 eV, so neither is given as a value.", "Within 1.5 eV of the Fermi level the density of states, per eV and atom and averaged over about 0.1 eV, is highest (4.93) at the upper end of that range. Unaveraged, it is under 0.002, as in a gap or a very light band, from about −1.36 to −1.11 eV."]}, "run_times": {"this_property": ["Our DFT code, r²SCAN+rVV10 single point with density of states (12 atoms, 256 k-points, 1,800-point k-mesh for the density of states): 2.5 min on 16 vCPUs (AMD EPYC)."]}}